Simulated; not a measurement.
{"material": "amorphous SiO₂/largely crystalline HfO₂ with an oxide layer of 75% Sr and 25% Eu", "family": "dipole layers between amorphous silica and largely crystalline hafnia", "design": {"dopant": "Eu", "codopant": "Sr", "share": 75}, "added_cations_1e14_per_cm2": {"Eu": 1.81, "Sr": 5.44}, "method": "Learned potentials made this structure. NEP89 quenched the two films, and PET-MAD relaxed them, and then, with every mass set to 25 u, melted the middle of the stack at 5000 K, held it at 3200 K for 4.5 ps, cooled it to 1400 K in 9 ps and then to 100 K, and relaxed it. r²SCAN in VASP at 420 eV (PAW, Γ point, dipole correction) then relaxed it for up to 12 steps, towards 0.12 eV/Å. Atoms tagged 0 stayed where the potentials put them, and those tagged 2 moved as one body. A threshold shift is the vacuum step of a blank, which is the same stack with a layer of HfO₂, less this stack's. The learned potential is poor for open 4f shells, so it melted Y in place of Eu, and only the DFT relaxation tells the two apart. There Eu is trivalent, with its 4f electrons held in the core, so their levels are left out of the gap. Our DFT code has no PAW file of Eu, Gd or Yb with 4f in the core, so VASP calculated these cells. The undoped ones are our DFT code's.", "check_against_measurements": "This method missed its check: for six elements, differences between mean shifts were 0.32 V off, where 0.25 was allowed and predicting no change gives 0.44. That supports a large change's direction, and not its size. The other quantities are unchecked. No measured shift was compared for Eu. Measured with Sr alone, in other stacks: the most negative of five caps of unknown dose (Kirsch et al., Applied Physics Letters, 2008), whose shifts were 0.25 to 0.6 V in size (Sivasubramani et al., VLSI Symposium 2007).", "limits": "There is no silicon channel, gate metal or fixed charge, and the layer was put at the interface by hand. The potentials have no explicit long-range electrostatics. PET-MAD's energies favour large dipoles more than r²SCAN's do, so it probably exaggerates differences between layers. The slab's free faces can set its gap. The melt's height is fixed by an assumed volume for each oxide, which the added thickness mostly repeats.", "note": "This is one small glass. Its step scatters from glass to glass by 0.6 to 1.2 V, depending on the layer, so only the mean of many is a prediction. A state's shares are of its weight inside VASP's PAW spheres, and another division would give other shares.", "zero_of_the_shifts": "The blank only adds HfO₂ to HfO₂, which should shift nothing, yet its vacuum step lies 0.26 ± 0.05 V from that of the stack with no layer, for an unknown cause. So the zero of these shifts is unsure by about that much, and those from the blank were mostly more negative than the measured ones.", "threshold_shift_of_all_cells_V": {"mean": -1.008, "standard_error": 0.083, "cells": 128, "mean_from_the_stack_with_no_layer": -0.743}, "r2SCAN": {"vacuum_step_hafnia_less_silica_eV": 0.055, "slab_gap_eV": 4.102, "highest_filled_state_shares": {"Si": 0.0, "O": 0.91, "Hf": 0.08, "Eu": 0.0, "Sr": 0.01}, "lowest_empty_state_shares": {"Si": 0.41, "O": 0.53, "Hf": 0.01, "Eu": 0.02, "Sr": 0.02}, "threshold_shift_V": -1.583, "largest_force_left_eV_per_angstrom": 0.074, "dopants": {"Eu": {"effective_coordination_number": 5.02, "oxygen_bond_angstrom": 2.283, "share_of_its_oxygens_on_Si": 0.44, "share_of_its_oxygens_on_Hf": 0.56}, "Sr": {"effective_coordination_number": 5.49, "oxygen_bond_angstrom": 2.569, "share_of_its_oxygens_on_Si": 0.41, "share_of_its_oxygens_on_Hf": 0.56}}, "Si_O_Si_bridges": 44, "oxygens_on_one_Si": 8, "O_O_bonds": 0}, "structure_from_the_learned_potentials": {"cell_angstrom": [10.5, 10.5, 29.0], "elements": "Si O O O O O O O O O Si O Si O O Si Si Si O O O O Si O O O O O Si O O Si O O O Si Si O O O O O O O O Si O Si O O Si Si Si O Si Si Si Si O O Si O O Si O O O Si O O Si O O O Hf Hf Hf O O Hf Hf O O O O Hf O O O Hf O O Hf O O O Hf O O Hf Hf Hf O Hf O O O O Hf O Hf O O O Hf Hf O O O O Hf O Hf O Hf O O O O Hf O O O O O O O Hf O O O O Hf Hf O O O O O Eu Eu O O Sr Sr O Sr Sr Sr Sr O", "tags": "10111111100010110000100100100100111111000100100010111111100011001100011121121111111122221112121212122121122122222111212221212212122211211121122211111111111111111", "positions_angstrom": [[9.77, 3.499, 13.924], [1.604, 3.578, 8.522], [9.042, 1.553, 9.632], [0.78, 2.333, 10.737], [7.495, 5.579, 11.869], [8.062, 9.722, 9.75], [7.319, 0.288, 12.248], [5.33, 4.416, 10.25], [2.968, 10.261, 10.018], [5.848, 6.997, 8.885], [1.526, 3.075, 6.989], [8.261, 9.441, 5.258], [8.659, 0.833, 13.114], [1.726, 1.472, 6.924], [9.767, 6.954, 11.766], [2.737, 7.407, 11.319], [8.939, 3.014, 5.904], [4.393, 4.19, 6.931], [9.164, 0.213, 7.381], [5.529, 4.785, 5.873], [5.544, 9.939, 10.595], [5.599, 0.946, 6.086], [9.341, 0.075, 5.763], [3.373, 8.302, 12.492], [7.541, 5.536, 7.442], [2.897, 3.779, 6.325], [4.826, 2.647, 12.244], [0.413, 10.182, 5.501], [8.28, 0.438, 8.701], [1.789, 6.369, 12.246], [4.138, 5.215, 8.164], [7.196, 8.347, 5.89], [0.591, 4.977, 10.429], [7.373, 8.222, 11.706], [0.407, 10.305, 9.884], [10.278, 1.095, 10.592], [1.676, 9.473, 9.384], [8.912, 4.332, 15.015], [1.435, 9.415, 7.741], [3.192, 10.084, 5.853], [8.231, 4.339, 5.201], [9.898, 0.595, 12.077], [5.116, 2.912, 7.627], [6.744, 0.899, 8.416], [8.359, 6.825, 9.642], [7.1, 5.345, 5.883], [7.702, 2.66, 6.928], [7.386, 6.855, 8.386], [4.521, 1.78, 9.826], [7.171, 6.848, 5.202], [1.454, 3.655, 10.103], [4.841, 5.808, 9.488], [4.446, 3.116, 10.775], [8.588, 2.494, 13.257], [4.47, 0.188, 9.582], [8.191, 6.83, 11.277], [7.115, 9.66, 11.05], [1.708, 10.411, 6.485], [7.702, 8.119, 7.42], [9.097, 1.572, 5.112], [8.488, 5.327, 16.246], [9.827, 5.957, 16.956], [4.488, 10.1, 8.082], [6.295, 1.896, 7.225], [1.771, 8.049, 10.155], [2.901, 3.7, 10.835], [5.653, 8.899, 5.908], [4.717, 10.113, 6.473], [10.487, 3.394, 6.415], [7.434, 6.41, 15.676], [0.311, 5.738, 11.838], [3.848, 6.563, 10.5], [4.598, 5.94, 23.888], [1.466, 6.94, 17.975], [9.92, 7.266, 18.839], [6.036, 9.443, 22.361], [1.932, 2.275, 18.386], [8.778, 5.63, 19.406], [4.21, 6.996, 16.29], [1.401, 9.222, 17.758], [6.679, 7.823, 19.682], [3.271, 1.127, 14.35], [5.893, 2.727, 20.244], [0.254, 3.58, 17.857], [2.156, 5.942, 23.836], [0.786, 2.442, 22.356], [9.848, 9.441, 23.887], [4.922, 0.692, 22.07], [8.469, 8.501, 19.379], [7.143, 4.263, 19.295], [0.743, 8.734, 19.761], [10.17, 7.692, 22.073], [4.388, 1.468, 15.95], [4.923, 7.691, 22.074], [6.295, 5.907, 20.236], [10.172, 4.192, 22.072], [4.437, 8.866, 16.955], [2.156, 2.442, 23.829], [10.053, 8.664, 17.256], [8.702, 4.19, 23.464], [6.039, 2.441, 22.366], [10.2, 4.078, 19.749], [9.848, 5.941, 23.887], [2.421, 7.252, 19.84], [2.479, 9.113, 16.058], [4.922, 4.19, 22.073], [2.198, 0.689, 21.874], [6.134, 8.128, 17.816], [0.787, 5.942, 22.361], [2.156, 9.445, 23.834], [3.45, 4.189, 23.462], [7.407, 2.444, 23.843], [7.45, 4.187, 21.88], [8.614, 2.963, 19.678], [4.071, 4.084, 19.884], [1.297, 5.152, 17.053], [7.45, 0.697, 21.88], [3.747, 5.998, 20.332], [7.449, 7.691, 21.88], [4.597, 9.441, 23.885], [3.45, 0.69, 23.459], [0.755, 2.44, 20.222], [6.036, 5.94, 22.363], [7.574, 4.465, 17.285], [3.451, 7.69, 23.463], [7.406, 9.445, 23.834], [5.781, 9.5, 20.276], [2.2, 4.193, 21.875], [1.851, 5.353, 15.229], [8.701, 7.691, 23.463], [9.85, 2.44, 23.884], [10.17, 0.691, 22.069], [2.516, 4.368, 18.554], [3.262, 8.68, 18.709], [4.597, 2.439, 23.888], [4.278, 0.402, 17.742], [5.42, 3.034, 15.444], [5.359, 0.841, 19.409], [7.407, 5.942, 23.836], [0.908, 0.625, 17.796], [0.697, 5.99, 20.211], [2.199, 7.691, 21.879], [0.787, 9.442, 22.36], [8.702, 0.691, 23.464], [2.751, 2.492, 16.577], [8.918, 0.066, 14.472], [4.53, 5.369, 14.156], [3.508, 2.117, 19.604], [0.501, 2.669, 14.436], [3.136, 6.904, 14.421], [5.488, 5.176, 16.259], [5.256, 4.352, 18.338], [10.38, 4.586, 12.868], [6.472, 4.096, 13.258], [7.813, 8.996, 16.108], [6.958, 0.795, 18.416], [0.969, 0.528, 15.094], [9.053, 0.568, 19.578], [2.829, 3.492, 13.807], [4.664, 10.373, 13.016], [5.321, 9.986, 15.466]]}, "structure_after_r2SCAN": {"cell_angstrom": [10.5, 10.5, 29.0], "elements": "Si O O O O O O O O O Si O Si O O Si Si Si O O O O Si O O O O O Si O O Si O O O Si Si O O O O O O O O Si O Si O O Si Si Si O Si Si Si Si O O Si O O Si O O O Si O O Si O O O Hf Hf Hf O O Hf Hf O O O O Hf O O O Hf O O Hf O O O Hf O O Hf Hf Hf O Hf O O O O Hf O Hf O O O Hf Hf O O O O Hf O Hf O Hf O O O O Hf O O O O O O O Hf O O O O Hf Hf O O O O O Eu Eu O O Sr Sr O Sr Sr Sr Sr O", "tags": "10111111100010110000100100100100111111000100100010111111100011001100011121121111111122221112121212122121122122222111212221212212122211211121122211111111111111111", "positions_angstrom": [[9.577, 3.575, 13.925], [1.604, 3.578, 8.522], [9.034, 1.556, 9.625], [0.776, 2.312, 10.733], [7.398, 5.614, 11.866], [8.032, 9.723, 9.743], [7.24, 0.338, 12.188], [5.292, 4.416, 10.257], [2.917, 10.265, 9.991], [5.848, 6.997, 8.885], [1.526, 3.075, 6.989], [8.261, 9.441, 5.258], [8.53, 0.906, 13.098], [1.726, 1.472, 6.924], [9.698, 6.976, 11.769], [2.671, 7.396, 11.284], [8.939, 3.014, 5.904], [4.393, 4.19, 6.931], [9.164, 0.213, 7.381], [5.529, 4.785, 5.873], [5.486, 9.934, 10.577], [5.599, 0.946, 6.086], [9.341, 0.075, 5.763], [3.238, 8.35, 12.44], [7.541, 5.536, 7.442], [2.897, 3.779, 6.325], [4.76, 2.653, 12.265], [0.413, 10.182, 5.501], [8.28, 0.438, 8.701], [1.706, 6.352, 12.186], [4.138, 5.215, 8.164], [7.196, 8.347, 5.89], [0.5, 4.944, 10.417], [7.312, 8.248, 11.694], [0.366, 10.287, 9.926], [10.245, 1.095, 10.618], [1.627, 9.465, 9.385], [8.683, 4.407, 14.996], [1.435, 9.415, 7.741], [3.192, 10.084, 5.853], [8.231, 4.339, 5.201], [9.817, 0.653, 12.108], [5.116, 2.912, 7.627], [6.744, 0.899, 8.416], [8.342, 6.827, 9.65], [7.1, 5.345, 5.883], [7.702, 2.66, 6.928], [7.386, 6.855, 8.386], [4.473, 1.789, 9.827], [7.171, 6.848, 5.202], [1.416, 3.653, 10.104], [4.828, 5.815, 9.497], [4.4, 3.123, 10.792], [8.418, 2.564, 13.221], [4.422, 0.196, 9.58], [8.124, 6.855, 11.286], [7.055, 9.68, 11.03], [1.708, 10.411, 6.485], [7.702, 8.119, 7.42], [9.097, 1.572, 5.112], [8.199, 5.369, 16.246], [9.504, 6.036, 16.975], [4.488, 10.1, 8.082], [6.295, 1.896, 7.225], [1.719, 8.017, 10.097], [2.861, 3.73, 10.826], [5.653, 8.899, 5.908], [4.717, 10.113, 6.473], [10.487, 3.394, 6.415], [7.142, 6.433, 15.638], [0.218, 5.736, 11.812], [3.819, 6.582, 10.483], [4.2, 5.98, 23.865], [1.124, 7.029, 17.998], [9.57, 7.321, 18.858], [5.639, 9.483, 22.338], [1.559, 2.346, 18.375], [8.409, 5.698, 19.421], [3.83, 7.038, 16.364], [1.058, 9.286, 17.809], [6.346, 7.854, 19.699], [3.027, 1.108, 14.278], [5.529, 2.774, 20.24], [-0.05, 3.696, 17.889], [1.759, 5.982, 23.814], [0.389, 2.482, 22.333], [9.451, 9.482, 23.865], [4.524, 0.733, 22.047], [8.118, 8.542, 19.379], [6.802, 4.316, 19.307], [0.383, 8.787, 19.788], [9.773, 7.732, 22.05], [4.06, 1.426, 15.938], [4.526, 7.731, 22.052], [5.902, 5.943, 20.23], [9.775, 4.233, 22.049], [4.115, 8.896, 17.027], [1.759, 2.483, 23.806], [9.725, 8.729, 17.29], [8.305, 4.231, 23.442], [5.642, 2.482, 22.343], [9.823, 4.141, 19.772], [9.451, 5.982, 23.865], [2.07, 7.316, 19.862], [2.17, 9.206, 16.126], [4.525, 4.231, 22.051], [1.8, 0.73, 21.851], [5.809, 8.11, 17.824], [0.39, 5.983, 22.339], [1.759, 9.486, 23.812], [3.053, 4.23, 23.439], [7.01, 2.485, 23.821], [7.053, 4.228, 21.858], [8.258, 3.02, 19.68], [3.734, 4.117, 19.854], [0.987, 5.264, 17.075], [7.052, 0.738, 21.858], [3.34, 6.004, 20.312], [7.052, 7.732, 21.857], [4.2, 9.481, 23.862], [3.053, 0.73, 23.436], [0.396, 2.515, 20.207], [5.639, 5.981, 22.341], [7.294, 4.503, 17.287], [3.054, 7.73, 23.44], [7.009, 9.486, 23.812], [5.43, 9.524, 20.261], [1.803, 4.234, 21.852], [1.563, 5.387, 15.254], [8.304, 7.732, 23.441], [9.453, 2.481, 23.862], [9.773, 0.732, 22.047], [2.277, 4.396, 18.404], [2.922, 8.734, 18.742], [4.2, 2.48, 23.865], [4.02, 0.41, 17.755], [5.0, 3.049, 15.433], [5.036, 0.883, 19.423], [7.01, 5.983, 23.814], [0.532, 0.677, 17.877], [0.34, 6.03, 20.188], [1.802, 7.732, 21.856], [0.39, 9.482, 22.337], [8.305, 0.732, 23.441], [2.359, 2.301, 16.545], [8.704, 0.137, 14.471], [4.269, 5.475, 14.125], [3.152, 2.169, 19.558], [0.292, 2.732, 14.446], [2.825, 7.021, 14.432], [5.168, 5.243, 16.293], [4.963, 4.368, 18.351], [10.233, 4.628, 12.859], [6.289, 4.221, 13.32], [7.516, 9.089, 16.153], [6.631, 0.823, 18.438], [0.746, 0.597, 15.145], [8.752, 0.621, 19.56], [2.652, 3.528, 13.856], [4.529, 10.419, 13.003], [5.012, 9.97, 15.486]]}, "run_times": ["melt and quench of 2 cells with the learned potential PET-MAD, 64 runs (161 atoms): 1,931 to 5,747 s each on 4 vCPUs (AMD EPYC, Intel Xeon).", "r²SCAN relaxation in VASP, 128 runs (161 atoms): 1,063 to 5,224 s each on 16 vCPUs (AMD EPYC, Intel Xeon).", "HSE06 single point in VASP, 4 runs (161 atoms): 1,303 to 2,457 s each on 16 vCPUs (AMD EPYC, Intel Xeon)."]}